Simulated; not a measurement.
{"formula": "RbLaHg2Br8", "space_group": "P-1", "property": "Bader charges", "method": {"name": "r²SCAN+rVV10, with Bader's analysis of the density", "program": "our DFT code", "known_error": "In our tests on over 100 crystals, our DFT code's and VASP's mean charges of an element differed by 0.01 e in the median, and by about 0.3 e at most, in perchlorates, where our DFT code's match a calculation with all the electrons."}, "notes": ["Sites are numbered by element in the order of the structure's list, and are given only where an element's atoms differ by 0.05 e or more.", "A Bader charge is not an oxidation state: in a salt it's usually smaller, and in an alloy it also counts how the atoms share the space.", "Our own script averages the atoms' charges, and gives any maximum of the density on a bond between two like atoms of a non-metal or metalloid to those atoms.", "The values leave out spin–orbit coupling.", "The remaining notes are on the crystal's structure and ground state.", "The gap of a halide in r²SCAN+rVV10 is typically 25 to 35% too narrow, by our tests."], "caution": "The crystal's structure or ground state is in some doubt; see the notes after the results.", "values": {"mean_charges_e": {"Rb": 0.87, "La": 2.02, "Hg": 0.72, "Br": -0.54}, "charges_of_unlike_sites_e": {"Br1": -0.65, "Br2": -0.64, "Br3": -0.46, "Br4": -0.42}, "mean_basin_volumes_Å3": {"Rb": 30.5, "La": 21.7, "Hg": 23.9, "Br": 39.1}}, "structure": {"cell": {"a": 6.706, "b": 7.081, "c": 10.227, "alpha": 114.45, "beta": 93.15, "gamma": 102.58}, "sites": [["Rb", "1a", 0, 0, 0], ["La", "1b", 0, 0, 0.5], ["Hg", "2i", 0.4806, 0.2421, 0.7985], ["Br", "2i", 0.0809, 0.7119, 0.2126], ["Br", "2i", 0.1709, 0.8087, 0.6685], ["Br", "2i", 0.4227, 0.2902, 0.5645], ["Br", "2i", 0.5124, 0.2774, 0.0552]], "relaxed_in": "r²SCAN+rVV10", "starting_structure": "a calculated one from the Alexandria database"}, "ground_state": {"method": "r²SCAN+rVV10", "program": "our DFT code", "energy_above_hull_meV_per_atom": 86, "magnetic_order": "none"}, "notes_on_the_results": {"notes": ["The basins leave out 3% of the cell, where the density is under 0.001 electrons per bohr³.", "The remaining notes are on the crystal's structure and ground state.", "The crystal's relaxation moved far from the starting structure."]}, "run_times": {"this_property": ["Our DFT code, r²SCAN+rVV10 single point with Bader charges (12 atoms, 112 k-points): 21 s on 16 vCPUs (Intel Xeon)."]}}